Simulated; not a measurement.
{"property": "capture of carriers at a defect's level", "host": "Hf₀.₅Zr₀.₅O₂ in hafnia's polar orthorhombic form, with Hf and Zr in alternate (001) planes", "formula": "HfZrO4", "space_group": "Pc", "defect": "a vacancy of O next to a vacancy of Zr", "symbol": "v_O–v_Zr", "level": "(-2/-3)", "lies_on": "site 1 of O's 4 kinds (1 Hf and 2 Zr at a mean 2.11 Å in the crystal)", "series": ["Capture at the levels of v_O–v_Zr in Hf₀.₅Zr₀.₅O₂ in hafnia's polar orthorhombic form, with Hf and Zr in alternate (001) planes", "Capture at the (-2/-3) level of v_O in Hf₀.₅Zr₀.₅O₂ in hafnia's polar orthorhombic form, with Hf and Zr in alternate (001) planes, alone and with a neighbouring defect", "Capture at the (-2/-3) level of v_Zr in Hf₀.₅Zr₀.₅O₂ in hafnia's polar orthorhombic form, with Hf and Zr in alternate (001) planes, alone and with a neighbouring defect"], "method": "Every value is calculated by DFT, and not measured, in our plane-wave PAW DFT code. Each is under its method's name: the screened hybrid HSE06; DD-r²SCAN, which is r²SCAN with a share of 1/ε∞ = 0.205 of unscreened exact exchange; the middle-range hybrid HISS; or plain r²SCAN, whose gap is too narrow. The cell has 144 sites, on r²SCAN's lattice, with one mean-value k-point and smooth cutoffs centred on 510 eV (HSE06 and HISS) and 540 eV (DD-r²SCAN and r²SCAN). Each charge's start came from a search of many sites, shapes and spins in r²SCAN and HSE06, on an earlier build. HSE06 relaxed those starts. To find two states that a downhill path joins, one charge's structure is then given the other charge and relaxed. Each method relaxed both states at those spins, and followed each along the line through the minima, with closed shells kept unpolarised. Lower electronic states were searched for at both minima's structures, and not at the other points. The points take a looser SCF tolerance than the default, which moved a test's energy by under 0.2 meV. Where the carrier leaves its orbital on the defect, the difference of the two curves is extended as a straight line. Levels have Kumagai and Oba's correction (Phys. Rev. B 89, 195205), and count from that method's own band edges. The ions beyond the cell are added, as a second vibration that a point charge displaces, to the relaxation energies, Huang–Rhys factors, light, barriers and cross-sections. Cross-sections follow Alkauskas, Yan and Van de Walle (Phys. Rev. B 90, 075202), on each method's anharmonic curves. All take HSE06's electron–phonon coupling with the bands within 26 meV of the edge, uncorrected for the cell's charge, and a point charge's Sommerfeld factor at HSE06's harmonic mean mass. That analysis is by our own code. There is no spin–orbit coupling, dispersion term, vibrational entropy or narrowing of the gap by vibrations.", "lab_check": {"result": "This kind missed most of the marks that were set before it was compared with measurements. Only its levels passed. The figures are HSE06's, mostly for Si, Ge and GaN, and no gate oxide or silicon nitride was checked.", "levels": "Passed in HSE06 and DD-r²SCAN, and missed in the other two. 55 of 57 were found, and missed by 0.13 eV on average (10% of the gap), and by up to 0.67. DD-r²SCAN's missed by 0.13, HISS's by 0.18 and r²SCAN's by 0.28. Differences within a host missed by 0.14 eV, which is 90% of their mean size, though those over 0.2 eV had the right sign in 93% of pairs. The only three in oxides (Ga₂O₃ and ZnO) were all about 0.4 eV too shallow (34 to 71% of their depth). HSE06's gaps of GaN and AlN are 8% too narrow, and the other hybrids' 5 to 16% too wide. Oxides' gaps may be further off.", "relaxation_energies": "Missed. 20 were too large by 0.17 eV on average (53% of the measured mean), as an offset and not a factor, and the other hybrids' were larger still. In GaN about 0.07 eV of that comes from how the measured ones are defined. Changes within a host were good to 28%, and those over 0.1 eV had the right sign in 96% of pairs. Ten phonon energies were 37% too low, largely as they leave out the ions beyond the cell.", "light": "Missed. All 16 energies were too low, by 0.45 eV on average (17%; DD-r²SCAN's missed by 12% and HISS's by 11%) and by up to 1.3 in ZnO, though changes over 0.2 eV within a host all had the right sign. Ten widths in GaN were within 11% on average, but their order was unreliable.", "cross_sections": "Missed badly. 30 of 44 got a value. The 16 that release under three times their relaxation energy were off by a median factor of 10, and by up to 10⁵. The other 14 were off by a median factor of about 6,000, and by up to 10¹⁰ or more, nearly all too low, as were all 7 at attractive centres.", "barriers": "Missed. The cross-sections' own had a value for only 11, which missed by 0.02 eV on average, or as much as their size. Of the 16 classical barriers on the curves, 8 were under 0.1 eV, and the rest were 0.12 to 2.3 eV. So a high barrier or a small cross-section here doesn't show that the real capture is slow."}, "known_error": "A random sample, of 69 levels of 25 defects, was repeated in HSE06 in a cell about twice as large, at one k-point. In gaps over 2 eV the levels moved by 0.3% of the gap on average, the relaxation energies by 1.5% of their mean and the barriers by 5% of theirs. In narrower gaps those were 1.3%, 7% and 27%, the last mostly in a few cases. Cross-sections typically moved under twofold, but at worst by over 10⁵ (in Ge). By the later, fuller set of those repeats, about one in nine distances between the minima, and one in seven Huang–Rhys factors, moved by 10% or more. Searching 26 crossings in all coordinates changed their barriers by about 20% of their mean, and lowered 5 by over 0.1 eV. In a small cell, VASP's HSE06 repeated 172 sums of the two relaxation energies to 0.3% of their mean in the wider gaps, and to 0.5% in the narrower. In one more it ended in another electronic state, and was 55% higher. A barrier that rests on an extended curve is rough. Searching 61 defects again, with three times the random moves, found a lower state at 7 of their 183 stable charges (4%).", "definitions": "Q is the mass-weighted distance along the straight line from the higher charge's minimum (x = 0) to the lower's (x = 1). A charge's relaxation energy is its energy at the other's structure above its own minimum. Its phonon energy is from the cell's curvature along Q about that minimum, and its Huang–Rhys factor counts the phonons in its relaxation. A barrier on the curves is the least classical energy at which the two states meet, with the carrier at its band's edge. Tunnelling or a crossing off the line can make a real activation energy far lower, and a repulsive centre's field adds to it. Marcus's is (released − λ)²/4λ, for the mean relaxation energy λ, where the two are within twofold. A capture is inverted if it releases more than the final charge's relaxation energy. Light's energies are vertical ones, between the level and that band's edge. They're given where they lie in the gap and both charges keep the carrier on the defect, and don't show that it glows. A width is at half height, for a Gaussian. It takes one vibration along the line for all those in the cell, and so is narrower than they would give wherever soft and stiff ones both take part. A cross-section is for direct capture by many phonons alone, into one final structure, and is the coefficient over √(3kT/m), with the density-of-states mass. It leaves out capture through excited or hydrogen-like states, other vibrations, Auger capture and light, so a real one can be far larger. The carrier is taken to be in its band, though many oxides trap holes by themselves. A host's atom between the sites, with an empty site beside it, has sometimes just swung aside by about 1 Å, with its bonds whole. A small v is a vacancy.", "notes_with_values_in_HSE06_unless_they_name_another_method": ["In this host HSE06 traps a hole with no defect, about 0.35 eV from its band's edge. So a defect binds one only by as much as its level is deeper than that."], "band_gap_eV": {"HSE06": 5.62, "DD-r²SCAN": 6.33, "HISS": 6.49, "r²SCAN": 4.47}, "level_above_valence_band_eV": {"HSE06": 5.05, "DD-r²SCAN": 5.37, "HISS": 5.72, "r²SCAN": 4.17}, "distance_between_the_minima_u½Å": {"HSE06": 3.01, "DD-r²SCAN": 3.07, "HISS": 3.12, "r²SCAN": 2.94}, "longest_move_of_an_atom_Å": {"HSE06": 0.29, "DD-r²SCAN": 0.29, "HISS": 0.3, "r²SCAN": 0.28}, "part_of_each_relaxation_energy_from_ions_beyond_the_cell_eV": 0.29, "states": [{"charge": -2, "net_spin_μB": 0, "structure_in_HSE06": "A 7-fold site of Zr is empty. A 3-fold site of O is empty. The two empty sites are 2.03 Å apart.", "relaxation_energy_eV": {"HSE06": 1.19, "DD-r²SCAN": 1.23, "HISS": 1.3, "r²SCAN": 1.1}, "phonon_energy_meV": {"HSE06": 29, "DD-r²SCAN": 29, "HISS": 29, "r²SCAN": 28}, "Huang_Rhys_factor": {"HSE06": 35.0, "DD-r²SCAN": 36.0, "HISS": 38.0, "r²SCAN": 33.0}}, {"charge": -3, "net_spin_μB": 1, "structure_in_HSE06": "A 7-fold site of Zr is empty. A 3-fold site of O is empty. The two empty sites are 2.03 Å apart.", "relaxation_is_a_rough_one_from_an_extended_curve_in": "r²SCAN", "relaxation_energy_eV": {"HSE06": 1.05, "DD-r²SCAN": 1.12, "HISS": 1.17, "r²SCAN": 0.97}, "phonon_energy_meV": {"HSE06": 28, "DD-r²SCAN": 29, "HISS": 29, "r²SCAN": 28}, "Huang_Rhys_factor": {"HSE06": 30.0, "DD-r²SCAN": 33.0, "HISS": 34.0, "r²SCAN": 28.0}}], "electron_capture": {"reaction": "v_O–v_Zr(-2) + e⁻ → v_O–v_Zr(-3)", "centre": "repulsive", "energy_released_eV": {"HSE06": 0.57, "DD-r²SCAN": 0.96, "HISS": 0.78, "r²SCAN": 0.3}, "barrier_on_the_curves_eV": {"HSE06": 0.07, "DD-r²SCAN": 0.01, "HISS": 0.04}, "Marcus's_barrier_eV": {"HSE06": 0.07, "DD-r²SCAN": 0.01, "HISS": 0.04, "r²SCAN": 0.13}, "absorbed_light_that_frees_the_carrier_eV": {"HSE06": 1.76, "DD-r²SCAN": 2.19, "HISS": 2.07, "r²SCAN": 1.4}, "direct_multiphonon_cross_section_at_300_K_cm²": {"HSE06": 3.8e-19, "DD-r²SCAN": 3.8e-18, "HISS": 1.1e-18, "r²SCAN": 2.8e-20}, "its_range_among_the_hybrids_in_decades": 1.0, "in_HSE06": {"coupling_eV_per_u½Å": 0.021, "coupling_taken_at": "v_O–v_Zr(-3)", "Sommerfeld_factor_at_300_K": 0.0004, "coefficient_at_300_K_cm³_per_s": 3.3e-12, "cross_section_cm²": {"150 K": 1.8e-20, "450 K": 1.6e-18}, "its_activation_energy_near_300_K_eV": 0.1}}, "hole_capture": {"reaction": "v_O–v_Zr(-3) + h⁺ → v_O–v_Zr(-2)", "centre": "attractive", "energy_released_eV": {"HSE06": 5.05, "DD-r²SCAN": 5.37, "HISS": 5.72, "r²SCAN": 4.17}, "barrier_on_the_curves_eV": {"HSE06": "over 2.5", "DD-r²SCAN": "over 2.5", "HISS": "over 2.5"}, "Marcus's_barrier_eV": {"HSE06": "over 2.5", "DD-r²SCAN": "over 2.5", "HISS": "over 2.5", "r²SCAN": 2.37}, "emitted_light_eV": {"HSE06": 3.86, "DD-r²SCAN": 4.14, "HISS": 4.42, "r²SCAN": 3.07}, "its_width_at_0_K_eV": {"HSE06": 0.53, "DD-r²SCAN": 0.53, "HISS": 0.55, "r²SCAN": 0.51}, "doubts_on_the_cross_section": "In HSE06 the capture releases over three times its relaxation energy, where one vibration gives far too little, and other routes usually take over. The coupling along the line is very weak, as it is where symmetry forbids it, so other vibrations, or a band just past the edge, may carry the capture. An attractive centre often captures much faster through its hydrogen-like states.", "direct_multiphonon_cross_section_at_300_K_cm²": {"HSE06": "under 1e-24", "DD-r²SCAN": "under 1e-24", "HISS": "under 1e-24", "r²SCAN": "under 1e-24"}, "in_HSE06": {"coupling_eV_per_u½Å": 0.0001, "coupling_taken_at": "v_O–v_Zr(-2)", "Sommerfeld_factor_at_300_K": 27.0}}, "agreement_between_methods": {"the_level_lies": {"in the gap's upper half": "HSE06, DD-r²SCAN, HISS and r²SCAN"}, "the_lower_barrier_on_the_curves_is": {"the electron's": "HSE06, DD-r²SCAN, HISS and r²SCAN"}, "the_electron's_capture_is": {"not inverted": "HSE06, DD-r²SCAN, HISS and r²SCAN"}, "the_hole's_capture_is": {"inverted": "HSE06, DD-r²SCAN, HISS and r²SCAN"}, "range_of_λ_among_the_hybrids_as_percent_of_its_mean": 10}, "atoms_in_HSE06": {"orbital_that_takes_the_carrier": "By Löwdin's projections at x = 0.5 and one k-point, which can make like atoms differ, it has 34% on Zr1 (mostly d) and 33% on Hf1 (mostly d), and 5% on the half of the atoms that is furthest from the defect.", "bonds_and_near_distances_that_change_most_Å_from_-2_to_-3": ["Hf1–Zr1 3.804 → 3.530", "Zr1–O11 2.919 → 3.114", "Hf2–O1 2.302 → 2.136", "Zr2–O1 2.448 → 2.330", "O9–Hf1 2.113 → 2.224", "Zr1–O10 2.002 → 2.089", "O1–Hf1 2.164 → 2.219", "O2–O6 4.192 → 4.245", "O7–O2 3.312 → 3.345"], "shortest_distances_between_a_vacancy's_neighbours_Å": ["O–O 2.73 → 2.73 (2.56 in the perfect crystal)", "O–O 2.73 → 2.73 (2.54 in the perfect crystal)", "O–O 2.77 → 2.76 (2.56 in the perfect crystal)", "O–O 2.78 → 2.79 (2.53 in the perfect crystal)", "O–O 2.87 → 2.88 (2.66 in the perfect crystal)", "O–O 2.97 → 2.98 (2.66 in the perfect crystal)"], "columns": "atom | place at x = 0, in Å from the defect's middle | move to x = 1, in Å | moments at x = 0 and 1, in μB | Bader charges likewise", "nearest_atoms": ["O1 | 1.17 -2.83 -0.89 | 0.02 -0.29 -0.04 | 0.00 0.05 | -1.41 -1.46", "O2 | -2.19 -0.28 -0.50 | -0.04 0.01 0.00 | 0.00 0.01 | -1.31 -1.30", "O3 | 1.10 1.91 1.69 | 0.00 0.00 0.00 | 0.00 0.00 | -1.32 -1.32", "Hf1 | -0.15 -1.91 -2.33 | 0.06 0.05 0.11 | 0.00 0.32 | 2.74 2.49", "Zr1 | 2.38 -1.85 0.50 | -0.12 0.01 -0.10 | 0.00 0.33 | 2.70 2.46", "O4 | -1.66 2.40 -1.02 | 0.00 0.01 0.00 | 0.00 0.00 | -1.35 -1.35", "O5 | -1.74 2.33 1.75 | 0.00 0.00 -0.01 | 0.00 0.00 | -1.33 -1.33", "O6 | 1.28 2.00 -1.04 | 0.01 0.02 0.00 | 0.00 0.01 | -1.33 -1.33", "O7 | -1.00 -0.16 2.59 | 0.00 0.02 0.02 | 0.00 0.01 | -1.31 -1.31", "O8 | 2.95 -0.16 -0.39 | 0.04 0.02 0.02 | 0.00 0.01 | -1.38 -1.39", "Zr2 | -0.42 -4.17 0.40 | 0.01 -0.01 -0.02 | 0.00 0.02 | 2.73 2.73", "O9 | -1.67 -2.84 -3.47 | 0.00 0.00 0.02 | 0.00 0.01 | -1.39 -1.39", "O10 | 3.65 -2.88 1.67 | -0.04 0.02 -0.03 | 0.00 0.01 | -1.37 -1.38", "Hf2 | 2.56 -4.18 -2.14 | 0.00 -0.01 -0.03 | 0.00 0.01 | 2.77 2.76", "O11 | 4.21 -0.22 2.08 | 0.04 0.04 0.04 | 0.00 0.00 | -1.40 -1.39"]}, "curves_in_HSE06": {"columns": "x | Q in u½Å | the cell's energy in eV above its own minimum, of v_O–v_Zr(-2) | of v_O–v_Zr(-3). Brackets mark a point that the curve leaves out, as one charge's electrons are changing their state there or before it, and a dash one that wasn't obtained.", "points": ["-1.70 | -5.10 | 2.605 | –", "-1.25 | -3.75 | 1.403 | –", "-0.82 | -2.46 | 0.601 | –", "-0.40 | -1.19 | 0.140 | (0.993)", "0.00 | 0.00 | 0.000 | 0.763", "0.25 | 0.75 | 0.056 | 0.454", "0.50 | 1.50 | 0.224 | 0.208", "0.75 | 2.25 | 0.505 | 0.053", "1.00 | 3.01 | 0.900 | 0.000", "1.41 | 4.23 | 1.784 | 0.150", "1.81 | 5.44 | 2.959 | 0.610", "2.22 | 6.66 | 4.434 | 1.407", "2.64 | 7.93 | 6.263 | 2.604"]}, "host_crystal": {"primitive_cell_Å": ["0.0000 5.0511 0.0000", "-0.0077 0.0000 5.0781", "5.2654 0.0000 -0.0080"], "supercell_matrix": [[-2, 1, -1], [1, -2, -1], [-1, -2, 1]], "nearest_image_Å": 12.5, "means_over_directions_in_r²SCAN": {"optical_permittivity": 4.88, "static_permittivity": 23.6, "mean_longitudinal_optical_phonon_meV": 83}, "masses_of_one_band_and_valley_in_HSE06": {"electron": {"density_of_states": 1.8, "harmonic_mean": 1.8}, "hole": {"density_of_states": 2.5, "harmonic_mean": 1.7}}}, "run_times": ["HSE06 relaxation and search for lower electronic states in our DFT code, 3 runs (142 atoms): 27 to 36 s each on one H100.", "HSE06 in our DFT code: both charges' relaxations, the points of both curves, and the searches for lower electronic states (142 atoms): 180 s on one H100.", "HSE06 relaxation of the perfect supercell, and band edges in the primitive cell, in our DFT code (144 atoms): 24 s on one H200.", "HSE06 electron–phonon couplings with the band edges in our DFT code (142 atoms): 141 s on one H100.", "DD-r²SCAN in our DFT code: both charges' relaxations, the points of both curves, and the searches for lower electronic states (142 atoms): 316 s on one H100.", "DD-r²SCAN relaxation of the perfect supercell, and band edges in the primitive cell, in our DFT code (144 atoms): 24 s on one H200.", "HISS in our DFT code: both charges' relaxations, the points of both curves, and the searches for lower electronic states (142 atoms): 259 s on one H100.", "HISS relaxation of the perfect supercell, and band edges in the primitive cell, in our DFT code (144 atoms): 34 s on one H200.", "r²SCAN in our DFT code: both charges' relaxations, the points of both curves, and the searches for lower electronic states (142 atoms): 940 s on 32 vCPUs (Intel Xeon 6975P-C).", "r²SCAN relaxation of the perfect supercell, and band edges in the primitive cell, in our DFT code (144 atoms): 17 s on 32 vCPUs (AMD EPYC)."]}